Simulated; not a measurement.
{"formula": "La2PdGe3", "space_group": "Imm2", "property": "orbital make-up of the electronic states", "method": {"name": "r²SCAN, with Löwdin's projections of the states", "program": "our DFT code", "known_error": "In our tests on 61 crystals, our DFT code and VASP agreed within 0.05 eV on a centre and 1 point on a share nine times in ten, but another choice of orbitals often changes a share by 10 to 60% of itself, and typically moves a centre by 0.1 eV, or by 0.3 for an early metal's d and 0.7 for a metal's p."}, "notes": ["Our DFT code projects the states on free atoms' orbitals, made orthogonal by Löwdin's method, and our own script averages over energy, so counts and shares are approximate.", "A shell's centre is the mean energy of the middle 80% of its filled states, over all its element's atoms, and its marks are the means around their 10% and 90% points. Its count includes its share of the bonds, so a formally empty shell has one too.", "Energies are from the Fermi level, and states are counted down to −12 eV, or −17 for La 5d, Ge 4s and Ge 4p. A shell may have gaps between its marks, so its centre is a mean and needn't be a level. Weight in a distant band can pull a mark far out, and the centre too.", "Densities of states are of both spins, and are converged to about 5%, except beside narrow peaks and in dips. Those at the Fermi level are averaged over about 0.1 eV, so beside a steep edge they take in its tail.", "The rest of the states lies in shells that aren't named, such as most elements' outer s, or in no orbital, as between the atoms. Most metals' empty p shells aren't projected on, so their neighbours' counts and shares take in part of that weight.", "The d shell of La is wide enough to take in part of the neighbours' states, so its weight in the filled states and at the Fermi level can be too high.", "The f shell of La is empty in the free atom, so its count is mixed in from other states, and its weight in the filled states and at the Fermi level depends much on the projection."], "values": {"filled_shells": {"La 5d": {"electrons_per_atom": 2.0, "centre_eV": -2.36, "lower_mark_eV": -7.5, "upper_mark_eV": -0.4}, "La 4f": {"electrons_per_atom": 0.2, "centre_eV": -1.72, "lower_mark_eV": -5.2, "upper_mark_eV": -0.3}, "Pd 4d": {"electrons_per_atom": 9.3, "centre_eV": -3.5, "lower_mark_eV": -4.5, "upper_mark_eV": -2.0}, "Ge 4s": {"electrons_per_atom": 1.3, "centre_eV": -8.85, "lower_mark_eV": -11.0, "upper_mark_eV": -4.2}, "Ge 4p": {"electrons_per_atom": 2.8, "centre_eV": -2.9, "lower_mark_eV": -6.6, "upper_mark_eV": -0.8}}, "states_at_the_fermi_level_per_eV_per_atom": 0.38, "mean_states_per_eV_per_atom_in_ranges_from_the_fermi_level": {"−1.5 to 0 eV": 0.52, "−0.3 to 0 eV": 0.33, "0 to 0.3 eV": 0.52, "0 to 1.5 eV": 0.52}, "shares_at_the_fermi_level_percent": {"La 5d": 52, "Ge 4p": 22, "Pd 4d": 7, "La 4f": 6, "Ge 4s": 4, "the rest": 10}, "states_at_the_fermi_level_per_eV_per_atom_of_its_element": {"La 5d": 0.59, "La 4f": 0.064, "Pd 4d": 0.15, "Ge 4s": 0.03, "Ge 4p": 0.16}}, "structure": {"cell": {"a": 4.245, "b": 4.41, "c": 14.885}, "sites": [["La", "2a", 0, 0, 0], ["La", "2b", 0, 0.5, 0.2518], ["Pd", "2a", 0, 0, 0.5856], ["Ge", "2a", 0, 0, 0.4206], ["Ge", "2b", 0, 0.5, 0.6631], ["Ge", "2b", 0, 0.5, 0.8294]], "relaxed_in": "r²SCAN", "starting_structure": "a calculated one, made by putting other elements into a structure from the Materials Project or the Crystallography Open Database and relaxing it with the learned potential PET-OMat"}, "ground_state": {"method": "r²SCAN", "program": "our DFT code", "energy_above_hull_meV_per_atom": 28, "magnetic_order": "none"}, "notes_on_the_results": {"notes": ["Within 1.5 eV of the Fermi level the density of states, per eV and atom and averaged over about 0.1 eV, is highest (0.74) at +1.30 eV. Within 1.5 eV of the Fermi level it is lowest (0.26) at +0.70 eV.", "The remaining notes are on the crystal's structure and ground state.", "The crystal lies 28 meV per atom above another structure of this formula, one from Alexandria in space group Fmmm."]}, "run_times": {"this_property": ["Our DFT code, r²SCAN single point with density of states (6 atoms, 9×9×9 k-mesh, 16×16×16 k-mesh for the density of states): 57 s on 16 vCPUs (AMD EPYC)."]}}